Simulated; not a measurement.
{"formula": "ZnMn4Se8", "space_group": "F-43m", "property": "orbital make-up of the electronic states", "method": {"name": "r²SCAN, with Löwdin's projections of the states", "program": "our DFT code", "known_error": "In our tests on 61 crystals, our DFT code and VASP agreed within 0.05 eV on a centre and 1 point on a share nine times in ten, but another choice of orbitals often changes a share by 10 to 60% of itself, and typically moves a centre by 0.1 eV, or by 0.3 for an early metal's d and 0.7 for a metal's p."}, "notes": ["Our DFT code projects the states on free atoms' orbitals, made orthogonal by Löwdin's method, and our own script averages over energy, so counts and shares are approximate.", "A shell's centre is the mean energy of the middle 80% of its filled states, over all its element's atoms, and its marks are the means around their 10% and 90% points. Its count includes its share of the bonds, so a formally empty shell has one too.", "In our tests against measurement (in arXiv:1505.05245 and arXiv:2007.11150), r²SCAN put the d states of Zn and Cd 1.6 to 3.2 eV too high.", "Energies are from the Fermi level, and states are counted down to −12 eV, or −17 for Zn 3d and Se 4p. A shell may have gaps between its marks, so its centre is a mean and needn't be a level. Weight in a distant band can pull a mark far out, and the centre too.", "Densities of states are of both spins, and are converged to about 5%, except beside narrow peaks and in dips. Those at the Fermi level are averaged over about 0.1 eV, so beside a steep edge they take in its tail.", "The rest of the states lies in shells that aren't named, such as most elements' outer s, or in no orbital, as between the atoms. Most metals' empty p shells aren't projected on, so their neighbours' counts and shares take in part of that weight.", "These states are calculated without spin–orbit coupling, which would split Se 4p.", "The remaining notes are on the crystal's structure and ground state.", "Without a U, r²SCAN can turn an insulating sulfide or selenide with moments into a metal, as r²SCAN did GaV₄S₈ in our tests, though most such metals had no gap in HSE06 either.", "r²SCAN can give a metal moments that are too large, or that the real one lacks, and can choose the wrong order."], "caution": "The crystal's structure or ground state is in some doubt; see the notes after the results.", "structure": {"cell": {"a": 10.438}, "sites": [["Zn", "4a", 0, 0, 0], ["Mn", "16e", 0.3809, 0.3809, 0.3809], ["Se", "16e", 0.1344, 0.1344, 0.1344], ["Se", "16e", 0.6201, 0.6201, 0.6201]], "relaxed_in": "r²SCAN", "starting_structure": "a guess, made by putting other elements into a known structure and scaling its cell"}, "values": {"filled_shells": {"Zn 3d": {"electrons_per_atom": 10.0, "centre_eV": -7.21, "lower_mark_eV": -7.4, "upper_mark_eV": -6.8}, "Mn 3d": {"electrons_per_atom": 5.3, "centre_eV": -3.6, "lower_mark_eV": -4.8, "upper_mark_eV": -2.0}, "Se 4p": {"electrons_per_atom": 4.7, "centre_eV": -3.13, "lower_mark_eV": -5.3, "upper_mark_eV": -1.1}}, "states_at_the_fermi_level_per_eV_per_atom": 0.34, "mean_states_per_eV_per_atom_in_ranges_from_the_fermi_level": {"−1.5 to 0 eV": 0.34, "−0.3 to 0 eV": 0.37, "0 to 0.3 eV": 0.25, "0 to 1.5 eV": 0.49}, "shares_at_the_fermi_level_percent": {"Se 4p": 65, "Mn 3d": 29, "the rest": 6}, "states_at_the_fermi_level_per_eV_per_atom_of_its_element": {"Zn 3d": 0.008, "Mn 3d": 0.32, "Se 4p": 0.36}}, "ground_state": {"method": "r²SCAN", "program": "our DFT code", "energy_above_hull_meV_per_atom": 22, "magnetic_order": "ferromagnetic"}, "notes_on_the_results": {"notes": ["Within 1.5 eV of the Fermi level the density of states, per eV and atom and averaged over about 0.1 eV, is highest (0.86) at +1.10 eV. Within 1.5 eV of the Fermi level it is lowest (0.23) at +0.25 eV.", "The remaining notes are on the crystal's structure and ground state.", "The Mn ions lie on a symmetry axis and, by a rough count from the net moment, may have their d level partly filled, and no run started from a Jahn–Teller distortion that alternates from ion to ion. So r²SCAN could have missed a gap that needs such a distortion, or an order of the orbitals or charges."]}, "run_times": {"this_property": ["Our DFT code, r²SCAN single point with density of states (13 atoms, 6×6×6 k-mesh, 11×11×11 k-mesh for the density of states, spin-polarised): 98 s on 16 vCPUs (Intel Xeon)."]}}